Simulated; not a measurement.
{"formula": "LiTl2LaCl6", "space_group": "P2_1/c", "property": "Bader charges", "method": {"name": "r²SCAN+rVV10, with Bader's analysis of the density", "program": "our DFT code", "known_error": "In our tests on over 100 crystals, our DFT code's and VASP's mean charges of an element differed by 0.01 e in the median, and by about 0.3 e at most, in perchlorates, where our DFT code's match a calculation with all the electrons."}, "notes": ["A Bader charge is not an oxidation state: in a salt it's usually smaller, and in an alloy it also counts how the atoms share the space.", "Our own script averages the atoms' charges, and gives any maximum of the density on a bond between two like atoms of a non-metal or metalloid to those atoms.", "The values leave out spin–orbit coupling.", "The remaining notes are on the crystal's structure and ground state.", "Without spin–orbit coupling, the gap in r²SCAN+rVV10 of a halide of Tl or Pb is typically about 10% too narrow.", "With spin–orbit coupling a gap in r²SCAN+rVV10 is usually too narrow, so it needn't be nearer the real one than the gap without."], "values": {"mean_charges_e": {"Li": 0.92, "Tl": 0.76, "La": 2.1, "Cl": -0.76}, "mean_basin_volumes_Å3": {"Li": 3.7, "Tl": 31.3, "La": 20.2, "Cl": 31.8}}, "structure": {"cell": {"a": 7.182, "b": 7.46, "c": 12.557, "beta": 124.43}, "sites": [["Li", "2a", 0, 0, 0], ["Tl", "4e", 0.2295, 0.0642, 0.7478], ["La", "2d", 0.5, 0, 0.5], ["Cl", "4e", 0.1445, 0.2084, 0.4588], ["Cl", "4e", 0.2521, 0.6911, 0.4589], ["Cl", "4e", 0.3219, 0.0126, 0.2384]], "relaxed_in": "r²SCAN+rVV10", "starting_structure": "a calculated one from the Alexandria database"}, "ground_state": {"method": "r²SCAN+rVV10", "program": "our DFT code", "energy_above_hull_meV_per_atom": 58, "magnetic_order": "none"}, "run_times": {"this_property": ["Our DFT code, r²SCAN+rVV10 single point with Bader charges (20 atoms, 72 k-points): 24 s on 16 vCPUs (Intel Xeon)."]}}